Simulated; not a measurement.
{"formula": "ThAs8O18", "space_group": "C2/c", "property": "relaxed structure and formation energy", "method": {"name": "r²SCAN", "program": "our DFT code", "known_error": "On oxides and halides in our tests, it missed measured formation enthalpies by 0.07 eV per atom and volumes by 1% on average. Its competing phases and elements may have used any of our builds. Put on one zero, their energies agreed within 0.13 meV per atom in nine of ten, but about one magnetic run in fifty ended in another state."}, "notes": ["A learned potential took the relaxation's first steps, and DFT finished it. No distortion of lower symmetry was looked for, except any that an order of spins or orbitals brings, so the crystal may be unstable against one.", "The values with spin–orbit coupling rest on a further run, with no atom moved. All the others leave it out. In our tests on ThN and ThTe, the coupling raised the formation energy by 0.01 eV per atom in our DFT code, but by 0.06 and 0.03 in VASP.", "The hull is built from a list of measured and predicted phases of these elements, in the same method. Most of those were relaxed by a learned potential and then loosely by DFT, which in a few left the potential's cell as it was.", "In our tests the cohesive energies of Th to Cm missed by up to 1 eV per atom.", "A label such as As1 counts that element's sites, in the structure's order.", "The formation energy is relative to fcc Th, black As (not its usual form) and O₂ molecules.", "Our list of phases has no other structure of this formula, so none was compared.", "Thorium has no stable isotope, so this crystal is radioactive.", "The gap in r²SCAN is typically 20 to 30% too narrow, by our tests."], "values": {"formation_energy_eV_per_atom": -1.622, "energy_above_hull_meV_per_atom": 0, "cohesive_energy_eV_per_atom": 4.59, "band_gap_eV": 4.47, "gap_is_direct": false, "least_direct_gap_eV": 4.6, "density_g_per_cm3": 4.49, "volume_Å3_per_atom": 15.34, "magnetic_order": "none", "formation_energy_with_spin_orbit_eV_per_atom": -1.621, "band_gap_with_spin_orbit_eV": 4.47, "least_direct_gap_with_spin_orbit_eV": 4.6, "dimensions_of_bonding": 3, "is_polar": false, "nearest_neighbours_Å": {"As–O": 1.66, "Th–O": 2.38}, "neighbours": {"Th": "8 O at 2.38 to 2.48 Å [ThO₈ square antiprism]", "As1 and As3": "4 O at 1.66 to 1.73 Å [AsO₄ tetrahedron, angles 102 to 119°]", "As2 and As4": "3 O at 1.77 to 1.83 Å [AsO₃ trigonal pyramid]", "O1, O2, O5 and O6": "1 As at 1.66 to 1.67 Å and 1 Th at 2.38 to 2.48 Å", "O3, O4, O7, O8 and O9": "2 As at 1.72 to 1.83 Å (126 to 133° apart)"}, "lowest_mixture_of_other_formulas": [{"formula": "AsO2", "space_group": "Pnma", "share_of_atoms": 0.556, "formation_energy_eV_per_atom": -1.238, "structure_is_from": "the Materials Project"}, {"formula": "Th4(As2O7)(AsO4)4", "space_group": "Pmc2_1", "share_of_atoms": 0.306, "formation_energy_eV_per_atom": -2.388, "structure_is_by_analogy": true}, {"formula": "As2O3", "space_group": "P2_1/c", "share_of_atoms": 0.139, "formation_energy_eV_per_atom": -1.265, "structure_is_from": "the Materials Project"}], "energy_above_that_mixture_meV_per_atom": -29}, "measured": ["Measured at an unlisted temperature: a = 18.215 Å, b = 5.198 Å, c = 17.359 Å and β = 99.13° (Yu et al., Inorganic Chemistry, 2014; COD 4340608). The relaxed volume is 2.1% larger. In the measured cell, the relaxed fractional coordinates put every atom within 0.05 Å of its measured place.", "Measured: volume 15.02 Å³/atom (293 K, diffraction)."], "structure": {"cell": {"a": 18.35, "b": 5.23, "c": 17.497, "beta": 99.5}, "sites": [["Th", "4e", 0, 0.2175, 0.25], ["As", "8f", 0.001, 0.276, 0.5929], ["As", "8f", 0.1227, 0.3198, 0.4832], ["As", "8f", 0.1503, 0.2859, 0.7765], ["As", "8f", 0.1899, 0.3592, 0.1388], ["O", "8f", 0.033, 0.0302, 0.8648], ["O", "8f", 0.041, 0.4872, 0.1483], ["O", "8f", 0.0643, 0.1506, 0.5404], ["O", "8f", 0.07, 0.3838, 0.9774], ["O", "8f", 0.0992, 0.486, 0.3074], ["O", "8f", 0.1056, 0.0351, 0.7342], ["O", "8f", 0.1914, 0.4252, 0.5599], ["O", "8f", 0.2084, 0.4016, 0.716], ["O", "8f", 0.2117, 0.1964, 0.8575]], "relaxed_in": "r²SCAN", "before_relaxation": {"source": "a measured one from the Crystallography Open Database", "space_group": "C2/c", "cell": {"a": 18.215, "b": 5.198, "c": 17.359, "beta": 99.13}, "sites": [["Th", "4e", 0, 0.2203, 0.25], ["As", "8f", 0.0013, 0.2736, 0.5919], ["As", "8f", 0.1237, 0.3203, 0.4814], ["As", "8f", 0.151, 0.2839, 0.7766], ["As", "8f", 0.1893, 0.3595, 0.1374], ["O", "8f", 0.0324, 0.0264, 0.8654], ["O", "8f", 0.0415, 0.4897, 0.1477], ["O", "8f", 0.0647, 0.1497, 0.5386], ["O", "8f", 0.0704, 0.3829, 0.9772], ["O", "8f", 0.0988, 0.4891, 0.3073], ["O", "8f", 0.1074, 0.0296, 0.7346], ["O", "8f", 0.1923, 0.4249, 0.5586], ["O", "8f", 0.2082, 0.403, 0.7152], ["O", "8f", 0.2122, 0.2013, 0.8582]]}}, "notes_on_the_results": {"notes": ["Through its 8 O, Th shares corners with 8 As. Through their 4 O, As1 and As3 each share corners with 2 Th and 2 As (As–O–As 126 to 130°). Through their 3 O, As2 and As4 each share corners with 3 As (As–O–As 126 to 133°).", "The relaxed crystal is itself among the listed phases, one from the Materials Project, and the Materials Project or the COD lists a sample in its space group.", "No moments survive from a start with parallel spins.", "The band gap is indirect, from Γ to the zone-boundary point k = (0.5, 0.5, 0). The least direct gap lies at the zone-boundary point k = (0.5, 0.5, 0). Here k is in the reciprocal axes of the conventional cell."]}, "run_times": {"relaxation_and_ground_state": ["The learned potential PET-MAD, first guess at the structure, which DFT may not use (54 atoms): 24 s on 4 vCPUs (AMD EPYC).", "Our DFT code, r²SCAN single point, 3 runs (54 atoms): from 10 s (15 k-points) to 15 s (60 k-points) on 16 vCPUs (AMD EPYC), summing to 39 s.", "Our DFT code, r²SCAN relaxation (54 atoms, 15 k-points, 7 steps): 27 s on 16 vCPUs (AMD EPYC).", "Our DFT code, r²SCAN single point with band energies, 2 runs (54 atoms, 15 k-points): 23 s (bands at 36 k-points) and 26 s (bands at 28 k-points) on 16 vCPUs (AMD EPYC).", "Our DFT code, r²SCAN+SOC single point with band energies (54 atoms, 15 k-points, bands at 12 k-points): 50 s on 16 vCPUs (AMD EPYC).", "Together these used 46 vCPU-minutes."]}}